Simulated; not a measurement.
{"formula": "Zr2Ru5AlSi2", "space_group": "P4/mbm", "property": "electric field gradients and quadrupole couplings", "method": {"name": "r²SCAN", "program": "dft", "known_error": "In our tests on 74 crystals, 83 quadrupole couplings of various elements lay typically 10% from the measured ones, and within 25% four times in five, though small ones can be far off."}, "notes": ["The gradients are for atoms at rest. Vzz is the tensor's principal value of largest size. A coupling is the size of eQVzz/h, for the isotope's tabulated quadrupole moment Q (Stone, IAEA, INDC(NDS)-0833, 2021). A site's number counts its element's sites in the structure's order."], "caution": "Some of these results are doubtful; see the notes after them.", "structure": {"cell": {"a": 9.699, "c": 3.183}, "sites": [["Zr", "4g", 0.1739, 0.6739, 0], ["Ru", "2c", 0, 0.5, 0.5], ["Ru", "8j", 0.0666, 0.2072, 0.5], ["Al", "2a", 0, 0, 0], ["Si", "4g", 0.3721, 0.8721, 0]], "relaxed_in": "r²SCAN", "starting_structure": "a calculated one from the Alexandria database"}, "values": {"sites": {"Zr": {"Vzz_1e21_V_per_m2": -5.54, "asymmetry": 0.01, "isotope": "91Zr", "quadrupole_coupling_size_MHz": 23.6, "highest_NQR_line_MHz": 7.07}, "Ru1": {"Vzz_1e21_V_per_m2": 11.5, "asymmetry": 0.39, "isotope": "101Ru", "quadrupole_coupling_size_MHz": 128, "highest_NQR_line_MHz": 37.2}, "Ru2": {"Vzz_1e21_V_per_m2": 5.44, "asymmetry": 0.93, "isotope": "101Ru", "quadrupole_coupling_size_MHz": 60.5, "highest_NQR_line_MHz": 16.2}, "Al": {"Vzz_1e21_V_per_m2": 0.96, "asymmetry": 0.0, "Vzz_axis": "along c", "isotope": "27Al", "quadrupole_coupling_size_MHz": 3.41, "highest_NQR_line_MHz": 1.02}, "Si": {"Vzz_1e21_V_per_m2": 0.63, "asymmetry": 0.04}}}, "ground_state": {"method": "r²SCAN", "program": "dft", "energy_above_hull_meV_per_atom": 0, "magnetic_order": "none"}, "notes_on_the_results": {"notes": ["By Löwdin's projections, Al's p orbital along the axis of Vzz holds 0.68 electrons, and the two across it 0.82 each on average. These counts move charge from anions to cations, so they compare only between sites with like neighbours, and to about 0.03 electron. In our tests an imbalance of under 0.2 electron followed the gradient poorly.", "At Zr, Ru1, Ru2 and Si, a coarser mesh of k-points may change the gradient by up to a quarter, or by 0.04 × 10²¹ V/m² where it is small.", "Where the asymmetry is near 1, Vzz's sign and axis say little."]}, "run_times": {"this_property": ["r²SCAN single point with electric field gradients, 2 runs (20 atoms): 13 s (288 k-points) and 22 s (640 k-points) on 16 vCPUs (AMD EPYC).", "r²SCAN single point (20 atoms, 288 k-points): 16 s on 16 vCPUs (AMD EPYC).", "Together these used 14 vCPU-minutes."]}}